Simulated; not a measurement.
{"formula": "NaLaTc2O8", "space_group": "I-4", "property": "Bader charges", "method": {"name": "r²SCAN, with Bader's analysis of the density", "program": "our DFT code", "known_error": "In our tests on over 100 crystals, our DFT code's and VASP's mean charges of an element differed by 0.01 e in the median, and by about 0.3 e at most, in perchlorates, where our DFT code's match a calculation with all the electrons."}, "notes": ["A Bader charge is not an oxidation state: in a salt it's usually smaller, and in an alloy it also counts how the atoms share the space.", "Our own script averages the atoms' charges, and gives any maximum of the density on a bond between two like atoms of a non-metal or metalloid to those atoms.", "The remaining notes are on the crystal's structure and ground state.", "r²SCAN can choose the wrong magnetic order, or give one to a crystal that really has none."], "caution": "The crystal's structure or ground state is in some doubt; see the notes after the results.", "structure": {"cell": {"a": 5.336, "c": 11.627}, "sites": [["Na", "2a", 0, 0, 0], ["La", "2c", 0, 0.5, 0.25], ["Tc", "2b", 0, 0, 0.5], ["Tc", "2d", 0, 0.5, 0.75], ["O", "8g", 0.1441, 0.2425, 0.4198], ["O", "8g", 0.147, 0.7452, 0.8271]], "relaxed_in": "r²SCAN", "starting_structure": "a calculated one from the Alexandria database"}, "values": {"mean_charges_e": {"Na": 0.91, "La": 2.28, "Tc": 2.44, "O": -1.01}, "mean_basin_volumes_Å3": {"Na": 8.5, "La": 17.8, "Tc": 10.8, "O": 14.7}}, "ground_state": {"method": "r²SCAN", "program": "our DFT code", "energy_above_hull_meV_per_atom": 46, "magnetic_order": "ferrimagnetic"}, "notes_on_the_results": {"notes": ["The remaining notes are on the crystal's structure and ground state.", "Its opposed Tc moments are equal, as in an antiferromagnet, and it counts as ferrimagnetic only because no symmetry relates their sites.", "Without a U, the gap in r²SCAN of a compound with moments on an open d shell can be several times too narrow."]}, "run_times": {"this_property": ["Our DFT code, r²SCAN single point with Bader charges (12 atoms, 600 k-points, spin-polarised): 47 s on 16 vCPUs (Intel Xeon)."]}}